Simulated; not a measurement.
{"material": "I4₁/amd TiO₂(112) on Fm-3m Rh(100)", "what": "A dielectric film's permittivity, and the inverse capacitance of its ideal interface, calculated in r²SCAN+rVV10", "check_against_measurements": "The interface capacitance from this method failed its check against measurements, so it is only an ideal, abrupt interface's and shouldn't be taken for a real device's. On six measured capacitors it did worse than guessing, being about 60 m²/F too low for two of amorphous Al₂O₃, for which sapphire stood in, and from 7 too low to 9 too high for the others. The permittivities were far better than guessing, but also missed the bars that were set beforehand: the static one through a few crystals with soft modes, and the electronic one narrowly.", "cell": {"method": "Both lattices are from r²SCAN+rVV10 in VASP, and the electrode is strained to fit the film. This is the pair's smallest fit, whose faces needn't be those that would grow. The learned potential PET-MAD, with D3's dispersion, relaxed 32 placings and chose the endings and how the two lie. r²SCAN+rVV10 in our DFT code then relaxed the stack to 0.01 eV/Å, within any symmetry that it nearly had, and with the electrode's last 3 Å held where that potential left it. The DFT runs have no spin. It wasn't searched for unstable modes, and nothing tests whether the two would react.", "film": {"bulk_lattice_lengths_A": [3.785, 3.785, 9.516], "atoms": 60, "thickness_between_outer_atoms_A": 22.5, "plane_at_the_interface_before_relaxing": "2 O"}, "electrode": {"bulk_lattice_lengths_A": [3.795, 3.795, 3.795], "atoms": 24, "thickness_between_outer_atoms_A": 9.3, "plane_at_the_interface_before_relaxing": "4 Rh", "strain_in_the_plane": "+1.7% and −0.2%"}, "shortest_distance_across": "2.02 Å, from the electrode's Rh to the film's O"}, "with_frozen_ions": {"method": "r²SCAN+rVV10, with electrons and then holes drawn in by a charged sheet over the film. The ions are frozen.", "program": "our DFT code", "no_value": "The gate changed the filling of the film's own levels by more than our limit, which is 2% of the added carriers, with both electrons and holes. That says nothing of a real stack's leakage, since this functional's gaps are too narrow and the levels may belong to the film's cut faces."}, "bulk_crystal": {"method": "The dielectric response of the film's bulk crystal in r²SCAN+rVV10, along the film's normal, at 0 K and in a fixed cell", "program": "our DFT code", "known_error": "Against measurements, the electronic value was 5% too high on average (41 crystals). The static one was a median of 5% off (43), but up to 60% too high where a mode is soft, and over three times too high in rutile.", "pressure_at_this_lattice_GPa": -1.0, "static_permittivity": 50.9, "electronic_permittivity": 6.07}, "structure": {"about": "As relaxed above. The first 60 atoms are the film's.", "cell_in_the_plane_A": [[5.353, 0.0], [0.0, 5.459]], "symbols": "O O Ti Ti O O O O Ti Ti O O O O Ti Ti O O O O Ti Ti O O O O Ti Ti O O O O Ti Ti O O O O Ti Ti O O O O Ti Ti O O O O Ti Ti O O O O Ti Ti O O Rh Rh Rh Rh Rh Rh Rh Rh Rh Rh Rh Rh Rh Rh Rh Rh Rh Rh Rh Rh Rh Rh Rh Rh", "positions_A": "4.10 2.04 39.39; 5.26 4.77 39.39; 4.22 3.56 38.41; 5.15 0.83 38.41; 0.03 2.72 37.38; 3.98 -0.01 37.38; 1.36 0.64 37.18; 2.65 3.37 37.18; 1.42 2.30 36.13; 2.59 5.03 36.13; 2.69 1.30 35.16; 1.32 4.03 35.16; 3.99 4.69 34.77; 0.02 1.96 34.77; 4.06 0.94 33.81; 5.31 3.67 33.81; 5.35 5.41 32.84; 4.01 2.68 32.84; 1.33 3.36 32.46; 2.68 0.63 32.46; 1.36 5.08 31.50; 2.65 2.35 31.50; 2.68 4.09 30.53; 1.33 1.36 30.53; 4.01 2.05 30.14; 5.36 4.78 30.14; 4.02 3.77 29.17; 5.34 1.04 29.17; 5.35 2.77 28.20; 4.01 0.04 28.20; 1.33 0.74 27.82; 2.68 3.47 27.82; 1.35 2.47 26.85; 2.67 5.20 26.85; 2.68 1.46 25.88; 1.33 4.19 25.88; 4.01 4.88 25.49; 5.35 2.15 25.49; 4.03 1.16 24.53; 5.34 3.89 24.53; 5.35 0.15 23.55; 4.01 2.88 23.55; 1.34 3.57 23.17; 2.68 0.84 23.17; 1.36 5.30 22.21; 2.65 2.58 22.21; 2.69 4.30 21.24; 1.32 1.57 21.24; 3.99 2.23 20.84; 0.02 4.96 20.84; 4.07 3.99 19.89; 5.30 1.26 19.89; 5.31 2.93 18.89; 4.05 0.20 18.89; 1.33 0.97 18.53; 2.69 3.70 18.53; 1.44 2.71 17.61; 2.57 -0.02 17.61; 3.16 1.65 16.87; 0.85 4.38 16.87; 0.67 3.02 6.00; 4.68 4.39 7.79; 0.67 3.03 9.68; 4.68 4.39 11.56; 0.65 3.00 13.44; 4.68 4.42 15.35; 3.34 3.02 6.00; 2.01 4.39 7.79; 3.34 3.02 9.68; 2.01 4.39 11.59; 3.36 3.05 13.44; 2.10 4.40 15.28; 0.67 0.29 6.00; 4.68 1.66 7.79; 0.67 0.29 9.68; 4.68 1.66 11.56; 0.65 0.32 13.44; 4.68 1.69 15.35; 3.34 0.29 6.00; 2.01 1.66 7.79; 3.34 0.30 9.68; 2.00 1.66 11.59; 3.37 0.27 13.44; 1.91 1.67 15.28"}, "run_times": ["structure search with the learned potential PET-MAD and D3 (84 atoms): 177 s on 16 vCPUs (AMD EPYC).", "r²SCAN+rVV10 relaxation of the stack in our DFT code (84 atoms): 236 s on 16 vCPUs (AMD EPYC).", "r²SCAN+rVV10 gating of the stack with frozen ions in our DFT code, 2 runs (84 atoms): 286 to 354 s each on 16 vCPUs (AMD EPYC).", "r²SCAN+rVV10 dielectric response of the bulk crystal in our DFT code (6 atoms): 31 s on 16 vCPUs (AMD EPYC)."]}